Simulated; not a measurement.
{"formula": "C21H16O3", "space_group": "P2_1", "property": "effective masses", "method": {"name": "r²SCAN+rVV10 without spin–orbit coupling or phonons, as the bare bands' conductivity masses, averaged over each edge's carriers at 300 K", "program": "The DFT code and BoltzTraP2 26.3.1"}, "notes": ["A carrier's mass is the harmonic mean over directions.", "The distance to the next band is the least at one k-point, among the states within 0.1 eV of the edge.", "A density-of-states mass gives the effective density of states at 300 K, and can lie under the conductivity mass where a band isn't parabolic.", "Values are capped at 50 mₑ. A heavier mass is only rough, and the interpolation's noise can make it far too light.", "The remaining notes are on the crystal's structure and ground state.", "In a crystal of molecules, the gap in r²SCAN+rVV10 was typically 35 to 45% narrower than by G₀W₀ in our tests."], "structure": {"cell": {"a": 5.618, "b": 10.519, "c": 12.014, "beta": 94.48}, "sites": [["C", "2a", 0.0009, 0, 0.0858], ["C", "2a", 0.0115, 0.8333, 0.297], ["C", "2a", 0.0198, 0.1028, 0.1742], ["C", "2a", 0.0252, 0.7608, 0.3921], ["C", "2a", 0.0718, 0.057, 0.9743], ["C", "2a", 0.0744, 0.3127, 0.3178], ["C", "2a", 0.1377, 0.794, 0.7474], ["C", "2a", 0.165, 0.6903, 0.8186], ["C", "2a", 0.1626, 0.8832, 0.1065], ["C", "2a", 0.1783, 0.8163, 0.2156], ["C", "2a", 0.2099, 0.6701, 0.4131], ["C", "2a", 0.227, 0.5916, 0.5091], ["C", "2a", 0.2318, 0.1215, 0.2409], ["C", "2a", 0.2514, 0.4481, 0.9475], ["C", "2a", 0.2518, 0.4287, 0.073], ["C", "2a", 0.2586, 0.2252, 0.3126], ["C", "2a", 0.3615, 0.7294, 0.2347], ["C", "2a", 0.3841, 0.6568, 0.3333], ["C", "2a", 0.411, 0.5056, 0.5256], ["C", "2a", 0.4141, 0.9946, 0.5519], ["C", "2a", 0.4276, 0.0685, 0.6464], ["H", "2a", 0.1071, 0.2712, 0.5475], ["H", "2a", 0.0979, 0.3956, 0.3712], ["H", "2a", 0.1309, 0.4022, 0.7172], ["H", "2a", 0.0933, 0.6004, 0.5691], ["H", "2a", 0.1959, 0.3334, 0.0948], ["H", "2a", 0.2827, 0.8614, 0.7454], ["H", "2a", 0.2888, 0.3591, 0.9062], ["H", "2a", 0.3288, 0.6824, 0.8718], ["H", "2a", 0.2698, 0.927, 0.5361], ["H", "2a", 0.2942, 0.062, 0.7068], ["H", "2a", 0.3791, 0.0555, 0.2362], ["H", "2a", 0.3869, 0.5174, 0.9295], ["H", "2a", 0.425, 0.238, 0.3634], ["H", "2a", 0.423, 0.4518, 0.117], ["H", "2a", 0.4247, 0.4453, 0.5991], ["H", "2a", 0.4867, 0.7143, 0.1716], ["O", "2a", 0.0775, 0.5178, 0.1104], ["O", "2a", 0.2367, 0.1278, 0.9619], ["O", "2a", 0.2677, 0.8419, 0.029]], "relaxed_in": "r²SCAN+rVV10", "starting_structure": "a measured one from the Crystallography Open Database"}, "values": {"electron_mass_mₑ": 23, "electron_masses_by_direction_mₑ": {"along b": 14, "at 3° from the normal to the bc plane": 21, "at 3° from c": "over 50"}, "electron_density_of_states_mass_mₑ": 10, "effective_density_of_conduction_states_at_300_K_per_cm3": 8.3e+20, "conduction_bottom_at": "Γ", "distance_to_the_next_conduction_band_eV": 0.0, "hole_mass_mₑ": 10, "hole_masses_by_direction_mₑ": {"along b": 6.9, "along a": 7.4, "normal to the ab plane": "over 50"}, "hole_density_of_states_mass_mₑ": 7.0, "effective_density_of_valence_states_at_300_K_per_cm3": 4.6e+20, "valence_top_at": "Γ", "distance_to_the_next_valence_band_eV": 0.0}, "ground_state": {"method": "r²SCAN+rVV10", "program": "dft", "energy_above_hull_meV_per_atom": 189, "magnetic_order": "none"}, "notes_on_the_results": {"notes": ["Electrons, whose edge lies at Γ: 14.3 mₑ along b, 20.7 at 3° from the normal to the bc plane and 86 at 3° from c, with a harmonic mean of 23.1. Their density-of-states mass, with all bands and valleys, is 10.3 mₑ. At the edge's own wavevector, the next band lies 0.09 eV higher. Among the states within 0.1 eV of the edge, that vertical distance falls to zero.", "Holes, whose edge lies at Γ: 6.87 mₑ along b, 7.37 along a and 130 normal to the ab plane, with a harmonic mean of 10.4. Their density-of-states mass, with all bands and valleys, is 6.99 mₑ. At the edge's own wavevector, the next band lies 0.13 eV lower. Among the states within 0.1 eV of the edge, that vertical distance falls to zero."], "on_the_method": {"known_error": "We have no test on crystals of molecules or on bands as narrow as its electrons' and holes', whose masses depend strongly on the functional, and whose real carriers often hop as small polarons."}}, "run_times": {"this_property": ["r²SCAN+rVV10 single point with band energies, 5 runs (80 atoms, 16 k-points): from 44 s (bands at 35 k-points) to 4.3 min (bands at 320 k-points) on 16 vCPUs, summing to 10 min.", "BoltzTraP2, band interpolation and Boltzmann transport (80 atoms, 6 bands, 165 irreducible k-points): 4 s on 4 vCPUs (Intel Xeon).", "Together these used 2.8 vCPU-hours."]}}